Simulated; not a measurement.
{"formula": "HfPt2Ag", "space_group": "P4/mmm", "property": "Bader charges", "method": {"name": "r²SCAN, with Bader's analysis of the density", "program": "our DFT code", "known_error": "In our tests on over 100 crystals, our DFT code's and VASP's mean charges of an element differed by 0.01 e in the median, and by about 0.3 e at most, in perchlorates, where our DFT code's match a calculation with all the electrons."}, "notes": ["A Bader charge is not an oxidation state: in a salt it's usually smaller, and in an alloy it also counts how the atoms share the space.", "Our own script averages the atoms' charges, and gives any maximum of the density on a bond between two like atoms of a non-metal or metalloid to those atoms.", "Electrons between the atoms, as in an electride, count as an atom's unless the density has a maximum there.", "The values leave out spin–orbit coupling."], "values": {"mean_charges_e": {"Hf": 1.96, "Pt": -1.0, "Ag": 0.04}, "mean_basin_volumes_Å3": {"Hf": 12.0, "Pt": 20.2, "Ag": 15.4}}, "structure": {"cell": {"a": 3.437, "c": 5.744}, "sites": [["Hf", "1a", 0, 0, 0], ["Pt", "2h", 0.5, 0.5, 0.249], ["Ag", "1b", 0, 0, 0.5]], "relaxed_in": "r²SCAN", "starting_structure": "a calculated one from the Alexandria database"}, "ground_state": {"method": "r²SCAN", "program": "our DFT code", "energy_above_hull_meV_per_atom": 61, "magnetic_order": "none"}, "run_times": {"this_property": ["Our DFT code, r²SCAN single point with Bader charges (4 atoms, 3,072 k-points): 25 s on 4 vCPUs (AMD EPYC)."]}}